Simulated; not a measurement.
{"formula": "Sr2SnO4", "space_group": "P4_2/ncm", "property": "vacancy", "of": {"defect": "Sr vacancy", "charge": 0}, "method": {"name": "r²SCAN supercell, relaxed in a fixed cell", "program": "dft", "known_error": "In 25 pure metals the vacancy's energy was 0.3 eV from the measured one on average and up to 1.1 eV off, and five vacancies other than O's in compounds with a gap were 0.2 to 1.1 eV too low; no alloy or metallic compound was checked, and of magnetic compounds only two oxides, whose O vacancies were 0.3 and 0.9 eV too high."}, "notes": ["It is in a supercell of 112 atoms that repeats every 11.5 Å.", "In the compound the chemical potential of Sr is at most its element's, and wherever it is lower, the vacancy costs less by as much.", "Only the neutral defect was calculated, though in a crystal with a gap a charged one may cost less.", "The values leave out spin–orbit coupling.", "The remaining notes are on the crystal's structure and ground state.", "The gap in r²SCAN is typically 20 to 30% too narrow, by our tests."], "caution": "Some of these results are doubtful; see the notes after them.", "structure": {"origin_choice": 2, "cell": {"a": 5.773, "c": 12.502}, "sites": [["Sr", "8i", 0.0116, 0.0116, 0.1468], ["Sn", "4c", 0, 0, 0.5], ["O", "4a", 0.75, 0.25, 0], ["O", "4e", 0.25, 0.25, 0.4753], ["O", "8i", 0.0364, 0.0364, 0.6628]], "relaxed_in": "r²SCAN", "starting_structure": "a calculated one from the Materials Project"}, "values": {"formation_energy_with_its_atom_put_in_its_element_eV": 9.34, "the_same_with_no_atom_moved_eV": 10.31, "element_as": "fcc Sr (space group Fm-3m, ferromagnetic in r²SCAN, unlike the real metal; the moments lower that metal by about 8 meV per Sr atom)", "change_of_net_moment_muB": 2.0}, "ground_state": {"method": "r²SCAN", "program": "dft", "energy_above_hull_meV_per_atom": 0, "magnetic_order": "none"}, "notes_on_the_results": {"notes": ["Relaxing moves the nearest atoms: 6 O by 0.08 to 0.36 Å outwards. The distances that shorten by 0.4 Å or more, to under 3.6 Å, are 2 O–Sr from 3.17 to 2.74 Å.", "The crystal's gap in r²SCAN is 3.62 eV, and the vacancy leaves 1.0 empty states in it, about 0.6 eV above the valence band, and 1.0 empty states about 0.1 eV above the valence band.", "Many real oxides, nitrides and halides trap a hole on one or two anions beside a cation's vacancy, and a functional without exact exchange tends to spread it. So such a vacancy's empty levels may lie much deeper in the gap, and nothing here shows that it is a shallow acceptor.", "A learned potential (PET-OMat) gave DFT its first guess, and found no other low minimum by pushing the atoms around this vacancy. From the undistorted crystal, DFT reached the same energy. Four further starting structures for DFT had a new bond between two of the vacancy's anions. Those gave no clearly lower form. Also relaxed: the same site from a starting structure with bonded anions, 0.52 eV higher (its largest move is O's 1.21 Å and its shortest new contact is O–O at 1.54 Å); the same site from a starting structure with bonded anions, 1.18 eV higher (its largest move is O's 1.53 Å and its shortest new contact is O–O at 1.53 Å).", "The remaining notes are on the crystal's structure and ground state.", "The crystal's relaxation began in space group Pccn with 28 atoms in the primitive cell, and ended within 0.03 Å of the higher symmetry of space group P4_2/ncm."]}, "run_times": {"this_property": ["The learned potential PET-OMat, relaxations of a supercell with a vacancy (111 atoms, 1 defect position): 1.8 min on 16 vCPUs (AMD EPYC).", "r²SCAN relaxation in a fixed cell, 9 runs (4 k-points): from 52 s (112 atoms, 5 steps) to 4.9 min (111 atoms, spin-polarised, 13 steps) on 16 vCPUs (AMD EPYC), summing to 19 min.", "r²SCAN single point, 18 runs: from 16 s (28 atoms, 108 k-points) to 7.8 min (111 atoms, 3×3×3 k-mesh, spin-polarised) on 16 vCPUs (AMD EPYC), summing to 28 min.", "r²SCAN single point (28 atoms, 16 k-points): 17 s on 4 vCPUs (AMD EPYC).", "Together these used 13 vCPU-hours.", "Its runs, timed or not, include those on the perfect crystal, but not any shared ones behind its element's energy."]}}